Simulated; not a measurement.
{"formula": "Zr11VO24", "space_group": "P1", "property": "magnetic ground state among collinear orders", "method": {"name": "r²SCAN+U (U = 1 eV on V)", "program": "dft", "known_error": "On oxides and halides with a U in our tests, it told rightly whether a magnet has a net moment or is an antiferromagnet in 158 of 184, missed measured ordered moments by 0.3 μB on average, and gave an order to 10 of 11 that really have none. Its competing phases and elements may have used one too. Put on one zero, their energies agreed within 0.13 meV per atom in nine of ten, but about one magnetic run in fifty ended in another state."}, "notes": ["The moments are spins alone, and a site's is that within a sphere whose radius is about 0.4 of its atom's shortest bond.", "A label such as O12 counts that element's sites, in the structure's order.", "A U can give moments to a compound with one d electron that really has none, as it does the metal SrVO₃, and VO₂, whose ions really pair."], "caution": "Some of these results are doubtful; see the notes after them.", "structure": {"cell": {"a": 6.835, "b": 7.241, "c": 9.508, "alpha": 93.46, "beta": 91.55, "gamma": 115.98}, "sites": [["Zr", "1a", 0, 0, 0], ["Zr", "1a", 0.018, 0.5414, 0.9569], ["Zr", "1a", 0.1313, 0.7771, 0.6467], ["Zr", "1a", 0.1634, 0.3158, 0.598], ["Zr", "1a", 0.3201, 0.6625, 0.3342], ["Zr", "1a", 0.3582, 0.2035, 0.291], ["Zr", "1a", 0.4669, 0.429, 0.975], ["Zr", "1a", 0.6535, 0.3269, 0.6701], ["Zr", "1a", 0.6869, 0.8703, 0.6254], ["Zr", "1a", 0.7953, 0.1084, 0.3061], ["Zr", "1a", 0.8327, 0.6515, 0.2664], ["V", "1a", 0.5311, 0.975, 0.9338], ["O", "1a", 0.0234, 0.4744, 0.7224], ["O", "1a", 0.0295, 0.9896, 0.2237], ["O", "1a", 0.0412, 0.0131, 0.6278], ["O", "1a", 0.065, 0.7137, 0.429], ["O", "1a", 0.0928, 0.6071, 0.1691], ["O", "1a", 0.1229, 0.3113, 0.9755], ["O", "1a", 0.1239, 0.3274, 0.3747], ["O", "1a", 0.0898, 0.8176, 0.8684], ["O", "1a", 0.3631, 0.1315, 0.0457], ["O", "1a", 0.3614, 0.6555, 0.5593], ["O", "1a", 0.3997, 0.3849, 0.7626], ["O", "1a", 0.3912, 0.7131, 0.9545], ["O", "1a", 0.4203, 0.2634, 0.5043], ["O", "1a", 0.445, 0.9673, 0.3042], ["O", "1a", 0.4578, 0.9927, 0.7202], ["O", "1a", 0.4576, 0.4971, 0.2078], ["O", "1a", 0.6901, 0.8108, 0.3881], ["O", "1a", 0.6991, 0.3216, 0.8944], ["O", "1a", 0.7341, 0.0522, 0.09], ["O", "1a", 0.7111, 0.3469, 0.2924], ["O", "1a", 0.7621, 0.9533, 0.84], ["O", "1a", 0.7719, 0.632, 0.6382], ["O", "1a", 0.7868, 0.6613, 0.0436], ["O", "1a", 0.7894, 0.1651, 0.5418]], "relaxed_in": "r²SCAN+U (U = 1 eV on V)", "starting_structure": "a calculated one from the Materials Project"}, "values": {"magnetic_order": "ferromagnetic", "kind_of_order_is_decided_in_this_method": false, "net_moment_μB_per_formula_unit": 1.0, "magnetisation_T": 0.028, "site_moments_μB": {"V": 0.76, "O12": -0.06}, "list_of_orders": [{"order": "parallel spins", "energy_meV_per_magnetic_atom": 0}, {"order": "spins opposed in none of the V–V pairs at 6.84 Å, none at 7.24 Å and all at 9.51 Å", "energy_meV_per_magnetic_atom": 0.0}, {"order": "spins opposed in none of the V–V pairs at 6.84 Å, all at 7.24 Å and none at 9.51 Å", "energy_meV_per_magnetic_atom": 0.1}, {"order": "spins opposed in none of the V–V pairs at 6.84 Å, all at 7.24 Å and all at 9.51 Å", "energy_meV_per_magnetic_atom": 0.1}, {"order": "spins opposed in all of the V–V pairs at 6.84 Å, none at 7.24 Å and none at 9.51 Å", "energy_meV_per_magnetic_atom": 0.2}]}, "ground_state": {"method": "r²SCAN+U", "program": "dft", "energy_above_hull_meV_per_atom": 20}, "notes_on_the_results": {"notes": ["By their coarse meshes of k-points, the list's energies can be several meV off.", "The lowest orders that were compared lie within 1 meV per magnetic atom of each other, so in this method the crystal would order only below about 10 K, if at all, unless other pairs of spins couple more strongly.", "The magnetic order is undecided, since the lowest states are too close to rank with confidence. One of them has opposed spins and no net moment, and the values are for another.", "This is the lowest state found from nine collinear starts. The list's distances and energies, per V, are from rougher runs with fewer k-points, on the structure relaxed from parallel spins. With the full k-points, and relaxed only where that promised a gain, the best other state lies within 0.1 meV per V of it. In the rougher runs, an opposed order at +0.3 meV per V has a gap in r²SCAN+U that is 0.06 eV wider than parallel spins'. The list leaves out further states, from +0.2 up.", "The electrons with a U may settle in several states, and this is the lowest that a search found in this cell."]}}